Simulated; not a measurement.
{"formula": "Sr2Au4InSn3", "space_group": "P-4m2", "property": "relaxed structure and formation energy", "method": {"name": "r²SCAN", "program": "our DFT code", "known_error": "On alloys and other crystals with few anions or none in our tests, it missed measured formation enthalpies by 0.05 eV per atom and volumes by 1.5% on average. Its competing phases and elements may have used any of our builds. Put on one zero, their energies agreed within 0.13 meV per atom in nine of ten, but about one magnetic run in fifty ended in another state."}, "notes": ["A learned potential took the relaxation's first steps, and DFT finished it. No distortion of lower symmetry was looked for, except any that an order of spins or orbitals brings, so the crystal may be unstable against one.", "The values with spin–orbit coupling rest on a further run, with no atom moved. All the others leave it out. In our tests on six compounds, our DFT code and VASP differed by 0.01 eV per atom on average in the coupling's effect on the formation energy.", "The hull is built from a list of measured and predicted phases of these elements, in the same method. Most of those were relaxed by a learned potential and then loosely by DFT, which in a few left the potential's cell as it was.", "In our tests the cohesive energies of 22 transition metals missed by 0.4 eV per atom on average, and a compound carries its elements' errors in proportion.", "The states at the Fermi level are averaged over about 0.1 eV.", "A label such as Au1 counts that element's sites, in the structure's order.", "The formation energy is relative to fcc Sr (ferromagnetic in r²SCAN, unlike the real metal; the moments lower that metal by about 8 meV per Sr atom), fcc Au, tetragonal In and grey Sn.", "Our list of phases has no other structure of this formula, so none was compared.", "r²SCAN puts grey tin, the reference for Sn, about 0.1 eV per atom too far below white tin, the metal (against the real difference in Mehl et al., arXiv:2010.07168). So a metal's formation energy can be about 0.1 eV too high for each Sn atom, as our fit to measured intermetallics also finds, with a wide scatter. That changes its energy above the hull only where elemental Sn is a competing phase."], "structure": {"cell": {"a": 4.693, "c": 11.348}, "sites": [["Sr", "2g", 0, 0.5, 0.2395], ["Au", "1a", 0, 0, 0], ["Au", "1b", 0.5, 0.5, 0], ["Au", "2g", 0, 0.5, 0.6351], ["In", "1c", 0.5, 0.5, 0.5], ["Sn", "1d", 0, 0, 0.5], ["Sn", "2g", 0, 0.5, 0.8715]], "relaxed_in": "r²SCAN", "before_relaxation": {"source": "a calculated one from the Alexandria database", "space_group": "P-4m2", "cell": {"a": 4.689, "c": 11.685}, "sites": [["Sr", "2g", 0, 0.5, 0.2395], ["Au", "1a", 0, 0, 0], ["Au", "1b", 0.5, 0.5, 0], ["Au", "2g", 0, 0.5, 0.6383], ["In", "1c", 0.5, 0.5, 0.5], ["Sn", "1d", 0, 0, 0.5], ["Sn", "2g", 0, 0.5, 0.8703]]}}, "values": {"formation_energy_eV_per_atom": -0.607, "energy_above_hull_meV_per_atom": 0, "cohesive_energy_eV_per_atom": 3.55, "band_gap_eV": 0.0, "states_at_fermi_level_per_eV_per_atom": 0.38, "unenhanced_sommerfeld_coefficient_mJ_per_K2_per_mol_of_atoms": 0.91, "density_g_per_cm3": 9.53, "volume_Å3_per_atom": 24.99, "magnetic_order": "none", "formation_energy_with_spin_orbit_eV_per_atom": -0.619, "band_gap_with_spin_orbit_eV": 0.0, "states_at_fermi_level_with_spin_orbit_per_eV_per_atom": 0.38, "dimensions_of_bonding": 3, "is_polar": false, "nearest_neighbours_Å": {"Au–Sn": 2.68, "Au–In": 2.8, "Sr–Sn": 3.55}, "neighbours": {"Sr": "6 Sn (4 at 3.55 and 2 at 3.77 Å), 8 Au (4 at 3.59 and 4 at 3.61 Å) and 2 In at 3.77 Å [1 more Sn at 4.18 Å]", "Au1 and Au2": "4 Sn at 2.76 Å, 4 Au at 3.32 Å and 4 Sr at 3.59 Å", "Au3": "3 Sn (1 at 2.68 and 2 at 2.80 Å), 2 In at 2.80 Å and 4 Sr at 3.61 Å", "In": "4 Au at 2.80 Å, 4 Sn at 3.32 Å and 4 Sr at 3.77 Å [distorted cuboctahedron]", "Sn1": "4 Au at 2.80 Å, 4 In at 3.32 Å and 4 Sr at 3.77 Å [distorted cuboctahedron]", "Sn2": "5 Au (1 at 2.68 and 4 at 2.76 Å) and 4 Sr at 3.55 Å [1 more Sr at 4.18 Å]"}, "lowest_mixture_of_other_formulas": [{"formula": "SrAu2Sn2", "space_group": "P4/nmm", "share_of_atoms": 0.667, "formation_energy_eV_per_atom": -0.585, "structure_is_from": "the Materials Project"}, {"formula": "SrAu3In3", "space_group": "Pmmn", "share_of_atoms": 0.233, "formation_energy_eV_per_atom": -0.562, "structure_is_from": "the Materials Project"}, {"formula": "SrAuSn", "space_group": "Pnma", "share_of_atoms": 0.1, "formation_energy_eV_per_atom": -0.815, "structure_is_from": "the Materials Project"}], "energy_above_that_mixture_meV_per_atom": -5}, "notes_on_the_results": {"notes": ["The relaxed crystal is itself among the listed phases, one from Alexandria.", "No lower state came from starting with parallel spins."]}, "run_times": {"relaxation_and_ground_state": ["The learned potential PET-MAD, first guess at the structure, which DFT may not use (10 atoms): 18 s on 4 vCPUs (AMD EPYC).", "Our DFT code, r²SCAN single point, 5 runs (10 atoms): from 14 s (128 k-points, light settings) to 29 s (384 k-points) on 4 vCPUs (AMD EPYC), summing to 1.7 min.", "Our DFT code, r²SCAN relaxation (10 atoms, 144 k-points, 4 steps): 23 s on 4 vCPUs (AMD EPYC).", "Our DFT code, r²SCAN relaxation (10 atoms, 384 k-points, 4 steps): 16 s on 16 vCPUs (AMD EPYC).", "Our DFT code, r²SCAN single point with band energies (10 atoms, 196 k-points, bands at 101 k-points): 18 s on 16 vCPUs (AMD EPYC).", "Our DFT code, r²SCAN single point with density of states (10 atoms, 72 k-points, 576-point k-mesh for the density of states): 27 s on 4 vCPUs (AMD EPYC).", "Our DFT code, r²SCAN+SOC single point with density of states (10 atoms, 72 k-points, 576-point k-mesh for the density of states): 38 s on 16 vCPUs (AMD EPYC).", "Together these used 30 vCPU-minutes."]}}